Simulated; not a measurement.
{"formula": "BaPr2CoS5", "space_group": "I4/mcm", "property": "phonon spectrum", "method": {"name": "harmonic phonons by finite displacements in r²SCAN", "program": "Our DFT code for the forces and phonopy 4.13 for the interpolation, with our own scripts for the force constants and sums", "known_error": "In our tests of r²SCAN on magnetic insulators, mostly with a U, the highest optical frequency at Γ, without any longitudinal shift, was typically 1% from the measured one and at worst 35% (17 crystals), and the entropy, which lacks the spins' part, up to 22% too low (4)."}, "notes": ["The force constants are from frozen waves at 4 distinct wavevectors, on a superlattice that is at least 15 Å across.", "The LO–TO splitting is from Born charges and ε∞ found by perturbation theory in our DFT code with PBEsol+U, on the crystal as relaxed in PBEsol+U, with a U of 3.32 eV on Co, so the longitudinal modes and the highest frequency are less sure than the rest.", "The optical frequencies at Γ are without the shift of the longitudinal modes.", "The sums over the modes are given whether or not the crystal survives to each temperature, and leave out anharmonicity, thermal expansion and the spins' part.", "The sums also lack the part of the 4f electrons that are held in the core.", "An instability between the calculated wavevectors could be missed, as could a weak one to a uniform strain.", "The Debye temperature is that of a Debye spectrum with the same mean frequency, and can lie far from the usual one, which rests on the sound waves.", "The dispersion's lines are in the reciprocal axes of the conventional cell, and run from Γ up to the wave that doubles the primitive cell. A point with * is interpolated, which is least sure for the lowest branches, and can make a real mode imaginary. At ζ = 0 the longitudinal modes have their shift for that direction.", "Wavevectors q are in the reciprocal axes of the conventional cell.", "Our tests of these vibrations against measurement had no crystal with a partly filled 4f shell in the core.", "The remaining notes are on the crystal's structure and ground state.", "Pr is calculated as trivalent, with its 4f electrons held in the core, so their moment and levels are left out. Its PAW file is pslibrary's, regenerated with an added f projector that was set by agreement with VASP.", "r²SCAN can choose the wrong magnetic order, or give one to a crystal that really has none."], "caution": "The crystal's structure or ground state is in some doubt; see the notes after the results.", "structure": {"cell": {"a": 7.923, "c": 13.589}, "sites": [["Ba", "4a", 0, 0, 0.25], ["Pr", "8h", 0.1631, 0.6631, 0], ["Co", "4b", 0, 0.5, 0.25], ["S", "4c", 0, 0, 0], ["S", "16l", 0.1464, 0.6464, 0.3637]], "relaxed_in": "r²SCAN", "starting_structure": "a measured one from the Crystallography Open Database"}, "values": {"has_imaginary_modes": false, "highest_frequency_cm-1": 399, "optical_frequencies_at_gamma_cm-1": [64, 64, 65, 74, 74, 79, 79, 80, 84, 90, 100, 100, 101, 121, 123, 123, 128, 130, 130, 131, 131, 144, 144, 148, 148, 151, 151, 154, 165, 165, 167, 174, 179, 179, 194, 203, 215, 218, 218, 221, 226, 254, 254, 336, 336, 358, 361, 361, 369, 369, 383], "highest_longitudinal_frequency_at_gamma_cm-1": 395, "frequencies_at_zone_boundary_cm-1": {"q = (1/2, 0, 1/2)": [52, 52, 59, 59, 70, 70, 78, 78, 82, 82, 86, 86, 95, 95, 100, 100, 115, 115, 119, 119, 124, 124, 131, 131, 145, 145, 147, 147, 151, 151, 164, 164, 173, 173, 183, 183, 189, 189, 211, 211, 214, 214, 242, 242, 250, 250, 335, 335, 360, 360, 371, 371, 381, 381], "q = (0, 0, 1)": [52, 52, 63, 63, 67, 69, 69, 81, 84, 84, 87, 87, 89, 99, 101, 101, 109, 109, 124, 125, 125, 130, 132, 139, 139, 141, 145, 145, 154, 163, 163, 164, 165, 175, 177, 190, 190, 196, 205, 205, 211, 217, 217, 232, 257, 257, 336, 336, 360, 360, 364, 371, 377, 399], "q = (1/2, 1/2, 0)": [59, 61, 62, 62, 66, 66, 72, 73, 76, 79, 83, 84, 86, 106, 113, 114, 116, 117, 117, 119, 119, 124, 125, 129, 134, 141, 146, 146, 152, 160, 162, 168, 170, 178, 181, 183, 187, 201, 202, 207, 215, 218, 236, 236, 251, 265, 334, 335, 360, 360, 363, 368, 374, 393]}, "dispersion_cm-1": {"(ζ, 0, 0)": {"ζ = 0": [0, 0, 0, 64, 64, 65, 74, 74, 79, 79, 80, 84, 90, 100, 100, 101, 121, 123, 123, 128, 130, 130, 131, 135, 144, 148, 148, 151, 151, 154, 163, 165, 167, 174, 179, 179, 185, 194, 203, 215, 218, 221, 226, 249, 254, 257, 336, 336, 358, 361, 369, 369, 374, 383], "ζ = 1/2*": [48, 53, 58, 67, 68, 69, 77, 80, 81, 82, 86, 88, 92, 95, 97, 103, 106, 116, 119, 122, 123, 126, 127, 137, 141, 144, 145, 148, 156, 157, 159, 167, 168, 170, 186, 186, 189, 192, 202, 212, 216, 216, 240, 243, 245, 257, 335, 335, 364, 364, 365, 368, 376, 388], "ζ = 1": [52, 52, 63, 63, 67, 69, 69, 81, 84, 84, 87, 87, 89, 99, 101, 101, 109, 109, 124, 125, 125, 130, 132, 139, 139, 141, 145, 145, 154, 163, 163, 164, 165, 175, 177, 190, 190, 196, 205, 205, 211, 217, 217, 232, 257, 257, 336, 336, 360, 360, 364, 371, 377, 399]}, "(ζ, ζ, 0)": {"ζ = 0": [0, 0, 0, 64, 64, 65, 74, 74, 79, 79, 80, 84, 90, 100, 100, 101, 121, 123, 123, 128, 130, 130, 131, 135, 144, 148, 148, 151, 151, 154, 163, 165, 167, 174, 179, 179, 185, 194, 203, 215, 218, 221, 226, 249, 254, 257, 336, 336, 358, 361, 369, 369, 374, 383], "ζ = 1/4*": [35, 38, 63, 63, 64, 66, 72, 74, 81, 83, 83, 88, 93, 95, 96, 111, 114, 118, 123, 124, 124, 126, 131, 132, 133, 137, 141, 150, 156, 162, 164, 169, 173, 176, 176, 182, 187, 200, 202, 211, 217, 220, 228, 246, 251, 262, 335, 335, 361, 361, 365, 369, 374, 388], "ζ = 1/2": [59, 61, 62, 62, 66, 66, 72, 73, 76, 79, 83, 84, 86, 106, 113, 114, 116, 117, 117, 119, 119, 124, 125, 129, 134, 141, 146, 146, 152, 160, 162, 168, 170, 178, 181, 183, 187, 201, 202, 207, 215, 218, 236, 236, 251, 265, 334, 335, 360, 360, 363, 368, 374, 393]}, "(0, 0, ζ)": {"ζ = 0": [0, 0, 0, 64, 64, 65, 74, 74, 79, 79, 84, 90, 90, 100, 100, 101, 121, 123, 123, 128, 130, 130, 131, 131, 144, 144, 148, 149, 151, 151, 154, 165, 165, 174, 179, 179, 194, 201, 215, 218, 218, 218, 221, 226, 254, 254, 336, 336, 358, 361, 361, 369, 383, 395], "ζ = 1/2*": [32, 32, 57, 66, 67, 67, 70, 70, 82, 82, 84, 89, 90, 93, 101, 101, 116, 116, 125, 127, 130, 130, 131, 139, 139, 140, 146, 154, 154, 156, 158, 158, 163, 175, 186, 186, 190, 192, 208, 213, 218, 218, 220, 229, 255, 255, 336, 336, 361, 361, 362, 370, 380, 397], "ζ = 1": [52, 52, 63, 63, 67, 69, 69, 81, 84, 84, 87, 87, 89, 99, 101, 101, 109, 109, 124, 125, 125, 130, 132, 139, 139, 141, 145, 145, 154, 163, 163, 164, 165, 175, 177, 190, 190, 196, 205, 205, 211, 217, 217, 232, 257, 257, 336, 336, 360, 360, 364, 371, 377, 399]}}, "density_of_states": {"bin_width_cm-1": 20, "percent_of_modes": [0, 1, 4, 11, 11, 8, 11, 10, 8, 7, 7, 3, 5, 0, 0, 0, 4, 1, 8, 2]}, "mean_frequency_cm-1": 171, "mean_frequency_by_element_cm-1": {"Ba": 72, "Pr": 110, "Co": 186, "S": 213}, "debye_temperature_of_the_mean_frequency_K": 328, "widest_gap_cm-1": 69, "branch_groups": [{"branches": 46, "range_cm-1": [0, 265], "kinetic_energy_percent": {"S": 51, "Pr": 26, "Ba": 13, "Co": 11}}, {"branches": 2, "range_cm-1": [334, 336], "kinetic_energy_percent": {"S": 81, "Co": 18}}, {"branches": 6, "range_cm-1": [358, 399], "kinetic_energy_percent": {"S": 86, "Co": 13}}], "zero_point_energy_meV_per_atom": 31.8, "vibrational_free_energy_meV_per_atom": {"50 K": 31, "100 K": 27, "200 K": 7, "298 K": -24, "600 K": -160, "1000 K": -401}, "vibrational_entropy_J_per_K_mol_atoms": {"50 K": 4.0, "100 K": 12.3, "200 K": 25.4, "298 K": 34.4, "600 K": 51.2, "1000 K": 63.8}, "isochoric_heat_capacity_J_per_K_mol_atoms": {"50 K": 8.0, "100 K": 15.8, "200 K": 21.5, "298 K": 23.2, "600 K": 24.5, "1000 K": 24.8}, "isochoric_specific_heat_at_298_K_J_per_g_K": 0.328, "mean_on_site_force_constant_N_per_m": {"Ba": 45, "Pr": 117, "Co": 151, "S": 101}, "rms_displacement_along_one_axis_at_298_K_Å": {"Ba": 0.111, "Pr": 0.084, "Co": 0.09, "S": 0.101}, "rms_displacement_along_one_axis_at_0_K_Å": {"Ba": 0.043, "Pr": 0.036, "Co": 0.044, "S": 0.055}, "rms_displacement_by_axis_at_298_K_Å": {"Ba": {"c": 0.109, "perpendicular to c": 0.112}, "Pr": {"c": 0.09, "perpendicular to c": 0.081}, "Co": {"c": 0.074, "perpendicular to c": 0.096}, "S": {"c": 0.099, "perpendicular to c": 0.102}}}, "ground_state": {"method": "r²SCAN", "program": "our DFT code", "energy_above_hull_meV_per_atom": 0, "magnetic_order_without_4f_moments": "antiferromagnetic"}, "notes_on_the_results": {"notes": ["The zone's boundary is listed only where a wave doubles the cell. The softest mode there has 47% of its kinetic energy on Ba, 33% on Pr and 14% on S. Ba moves furthest.", "The forces are those of its calculated antiferromagnetic order at 0 K.", "The remaining notes are on the crystal's structure and ground state.", "Without a U, the gap in r²SCAN of a compound with moments on an open d shell can be several times too narrow."]}, "run_times": {"this_property": ["Our DFT code, r²SCAN single point (18 atoms, 4×4×4 k-mesh, spin-polarised): 68 s on 4 vCPUs (AMD EPYC).", "Our DFT code, r²SCAN single point, 41 runs (spin-polarised): from 33 s (18 atoms, 4×4×4 k-mesh) to 2.6 min (36 atoms, 32 k-points) on 16 vCPUs, summing to 53 min.", "Our DFT code, PBEsol+U single point, 5 runs (18 atoms, spin-polarised): from 15 s (16 k-points, light settings) to 73 s (5×5×5 k-mesh) on 4 vCPUs (AMD EPYC), summing to 2.6 min.", "Our DFT code, PBEsol+U search for the lowest filling of the orbitals, 2 runs (18 atoms, 2×2×2 k-mesh, spin-polarised, light settings): 11 to 76 s each on 4 vCPUs (AMD EPYC).", "Our DFT code, PBEsol+U relaxation (18 atoms, 3×3×3 k-mesh, spin-polarised, 7 steps): 2.9 min on 4 vCPUs (AMD EPYC).", "Our DFT code, PBEsol+U single point with band energies, 2 runs (18 atoms, 5×5×5 k-mesh, spin-polarised): 29 s (bands at 22 k-points) and 41 s (bands at 42 k-points) on 16 vCPUs (AMD EPYC).", "Our DFT code, PBEsol+U single point with band energies (18 atoms, 5×5×5 k-mesh, bands at 5 k-points, spin-polarised): 81 s on 4 vCPUs (AMD EPYC).", "Our DFT code, PBEsol+U DFPT permittivity and Born charges with their ground state (18 atoms, 75 k-points, 144-point k-mesh for the field's response in a reduced basis, spin-polarised): 7.5 min on 16 vCPUs (AMD EPYC).", "phonopy, phonon spectrum and thermal properties from given force constants (18 atoms): 4 s on 4 vCPUs (AMD EPYC).", "phonopy, phonon density of states from given force constants (18 atoms): 2 s on 4 vCPUs (AMD EPYC).", "phonopy, phonon dispersion from given force constants (18 atoms): 1 s on 4 vCPUs (AMD EPYC).", "Together these used 17 vCPU-hours."]}}